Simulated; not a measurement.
{"material": "amorphous SiO₂/largely crystalline HfO₂ with an oxide layer of 75% Ba and 25% La", "family": "dipole layers between amorphous silica and largely crystalline hafnia", "design": {"dopant": "Ba", "codopant": "La", "share": 25}, "added_cations_1e14_per_cm2": {"Ba": 5.44, "La": 1.81}, "method": "Learned potentials made this structure. NEP89 quenched the two films, and PET-MAD relaxed them, and then, with every mass set to 25 u, melted the middle of the stack at 5000 K, held it at 3200 K for 4.5 ps, cooled it to 1400 K in 9 ps and then to 100 K, and relaxed it. r²SCAN at 500 eV (PAW, Γ point, dipole correction) then relaxed it for up to 12 steps, towards 0.12 eV/Å. Atoms tagged 0 stayed where the potentials put them, and those tagged 2 moved as one body. The undoped stacks' and crystalline oxides' values were calculated beforehand in the DFT code, with the same PAW files. A threshold shift is the vacuum step of a blank, which is the same stack with a layer of HfO₂, less this stack's.", "check_against_measurements": "This method missed its check: for six elements, differences between mean shifts were 0.32 V off, where 0.25 was allowed and predicting no change gives 0.44. That supports a large change's direction, and not its size. The other quantities are unchecked. No measured shift was compared for Ba.", "limits": "There is no silicon channel, gate metal or fixed charge, and the layer was put at the interface by hand. The potentials have no explicit long-range electrostatics. PET-MAD's energies favour large dipoles more than r²SCAN's do, so it probably exaggerates differences between layers. The slab's free faces can set its gap. The melt's height is fixed by an assumed volume for each oxide, which the added thickness mostly repeats.", "note": "This is one small glass. Its step scatters from glass to glass by 0.6 to 1.2 V, depending on the layer, so only the mean of many is a prediction. A state's shares are as the DFT code divides it among the atoms, and another division would give other shares.", "zero_of_the_shifts": "The blank only adds HfO₂ to HfO₂, which should shift nothing, yet its vacuum step lies 0.26 ± 0.05 V from that of the stack with no layer, for an unknown cause. So the zero of these shifts is unsure by about that much, and those from the blank were mostly more negative than the measured ones.", "threshold_shift_of_all_cells_V": {"mean": -1.266, "standard_error": 0.076, "cells": 128, "mean_from_the_stack_with_no_layer": -1.001}, "r2SCAN": {"vacuum_step_hafnia_less_silica_eV": -0.495, "slab_gap_eV": 4.13, "highest_filled_state_shares": {"O": 0.96, "Si": 0.0, "Hf": 0.04, "Ba": 0.0, "La": 0.0}, "lowest_empty_state_shares": {"O": 0.56, "Si": 0.03, "Hf": 0.13, "Ba": 0.12, "La": 0.16}, "threshold_shift_V": -0.928, "largest_force_left_eV_per_angstrom": 0.108, "dopants": {"Ba": {"effective_coordination_number": 5.43, "oxygen_bond_angstrom": 2.703, "share_of_its_oxygens_on_Si": 0.48, "share_of_its_oxygens_on_Hf": 0.52}, "La": {"effective_coordination_number": 5.24, "oxygen_bond_angstrom": 2.407, "share_of_its_oxygens_on_Si": 0.7, "share_of_its_oxygens_on_Hf": 0.4}}, "Si_O_Si_bridges": 42, "oxygens_on_one_Si": 12, "O_O_bonds": 0}, "structure_from_the_learned_potentials": {"cell_angstrom": [10.5, 10.5, 30.0], "elements": "O O Si O O O O O O Si Si O Si Si Si O O O Si O O O Si O O O Si Si O O Si O O O Si O Si O O Si O O O O O Si O Si O Si Si O O Si Si Si O O O O O Si O O O O Si Si O O O O Hf Hf O Hf O O Hf O Hf O O Hf Hf O Hf O Hf O O O O O O Hf O O O O O Hf O Hf O O Hf Hf O O Hf O O O O O O O O O Hf O O O O Hf O O Hf Hf Hf O O Hf O Hf Hf O O O O O Hf O O O O O O O O O Ba O La Ba Ba Ba La Ba Ba", "tags": "10000100011111010100010000011110100100011101110110011100100100010010101011121212111122212122221111112211112121212221212212112212111122222222112211111111111111111", "positions_angstrom": [[5.17, 6.428, 11.693], [2.27, 1.735, 8.528], [4.449, 5.534, 6.33], [8.019, 7.15, 5.338], [8.524, 3.012, 6.562], [0.718, 4.189, 10.558], [5.318, 6.712, 5.59], [0.569, 9.319, 8.778], [6.514, 10.289, 7.828], [2.844, 0.75, 9.755], [4.297, 0.215, 13.65], [5.847, 9.13, 9.95], [8.116, 1.498, 11.763], [3.653, 3.346, 13.926], [6.81, 8.898, 8.646], [5.275, 4.261, 10.292], [5.598, 1.404, 5.965], [8.368, 8.996, 9.289], [6.651, 0.181, 6.23], [6.735, 7.722, 7.536], [9.37, 0.597, 7.982], [2.124, 3.687, 14.248], [8.494, 4.187, 7.675], [1.124, 5.967, 8.454], [9.398, 8.479, 7.029], [2.342, 7.92, 7.307], [1.857, 1.486, 6.94], [9.71, 3.626, 10.305], [5.21, 10.199, 12.345], [3.185, 9.543, 13.996], [8.19, 4.204, 12.633], [7.057, 4.287, 8.375], [4.036, 4.207, 12.586], [2.818, 5.676, 6.236], [5.484, 4.293, 8.72], [6.992, 0.854, 10.785], [4.62, 2.615, 6.463], [8.17, 0.663, 5.793], [8.886, 5.684, 7.259], [6.407, 6.7, 12.728], [3.669, 1.706, 13.475], [7.558, 7.761, 12.317], [1.88, 10.378, 6.708], [5.734, 7.411, 14.039], [9.428, 2.114, 10.93], [1.392, 5.655, 10.082], [4.791, 5.529, 7.926], [1.684, 9.356, 14.809], [7.098, 5.28, 13.134], [1.972, 9.331, 7.942], [1.638, 6.504, 6.987], [8.599, 4.546, 11.055], [8.719, 0.38, 12.755], [4.322, 5.108, 11.286], [9.27, 1.555, 6.658], [6.573, 7.714, 5.916], [0.78, 6.761, 11.044], [0.367, 1.914, 6.381], [4.869, 4.063, 5.731], [7.454, 2.722, 12.607], [4.868, 2.918, 8.065], [9.285, 6.987, 6.376], [3.149, 9.836, 8.934], [9.53, 4.097, 13.483], [9.59, 3.572, 8.703], [6.321, 9.27, 5.443], [5.574, 0.05, 10.757], [9.541, 9.507, 8.285], [4.4, 1.022, 10.233], [3.066, 2.214, 6.143], [2.979, 5.476, 10.453], [0.346, 6.641, 5.985], [4.844, 6.885, 20.06], [8.513, 6.822, 20.287], [8.071, 0.078, 18.568], [3.173, 0.855, 23.125], [6.624, 0.816, 21.016], [8.422, 9.947, 22.646], [4.886, 10.151, 20.481], [6.671, 7.542, 24.659], [1.505, 4.962, 20.475], [6.626, 6.192, 20.917], [10.294, 6.114, 21.033], [8.319, 5.717, 17.166], [10.172, 6.103, 23.136], [3.168, 4.729, 24.61], [8.426, 3.438, 24.232], [3.606, 8.567, 20.534], [4.924, 8.69, 24.23], [5.19, 10.43, 18.523], [1.424, 7.219, 22.844], [4.921, 1.974, 22.839], [4.923, 7.221, 22.841], [3.17, 9.979, 24.593], [4.962, 2.84, 17.748], [8.426, 10.276, 20.5], [1.839, 0.611, 10.98], [1.085, 4.897, 18.356], [8.73, 3.697, 16.982], [5.137, 7.753, 18.223], [10.171, 7.541, 24.659], [3.173, 6.102, 23.136], [6.406, 5.57, 16.57], [1.393, 8.717, 20.506], [0.04, 3.395, 20.401], [10.088, 0.823, 21.022], [6.672, 6.105, 23.133], [4.711, 4.641, 17.02], [10.176, 2.288, 24.653], [9.682, 8.613, 20.453], [8.423, 8.693, 24.231], [2.102, 8.376, 16.104], [8.428, 4.697, 22.653], [1.427, 1.973, 22.834], [1.418, 9.945, 22.646], [4.646, 3.589, 15.164], [6.675, 9.985, 24.602], [3.354, 0.911, 20.982], [4.928, 9.946, 22.647], [10.177, 4.731, 24.61], [1.351, 1.7, 20.3], [3.173, 2.285, 24.659], [6.713, 8.786, 20.294], [8.741, 5.156, 19.063], [4.918, 4.695, 22.654], [4.922, 3.438, 24.234], [0.812, 1.992, 18.345], [6.673, 4.732, 24.604], [1.414, 6.663, 17.245], [6.787, 9.04, 18.156], [10.126, 3.566, 18.458], [3.149, 6.039, 21.025], [8.421, 7.222, 22.842], [10.174, 0.854, 23.126], [6.672, 2.291, 24.655], [1.423, 8.689, 24.23], [6.672, 0.856, 23.127], [3.175, 7.539, 24.662], [10.172, 9.983, 24.601], [8.424, 1.973, 22.839], [2.592, 3.311, 20.268], [1.585, 10.271, 19.472], [1.425, 3.438, 24.232], [1.423, 4.694, 22.651], [0.65, 8.591, 13.86], [3.146, 5.919, 16.495], [8.096, 7.427, 18.355], [1.329, 0.342, 15.265], [4.626, 5.278, 18.942], [6.862, 8.92, 16.178], [5.361, 0.16, 14.857], [1.49, 7.386, 19.052], [5.208, 3.249, 20.415], [10.133, 6.325, 16.384], [7.272, 9.335, 13.933], [0.012, 9.091, 11.451], [2.895, 1.006, 17.232], [6.848, 1.815, 16.521], [4.605, 7.89, 15.922], [0.783, 5.851, 13.656], [0.774, 1.852, 13.169]]}, "structure_after_r2SCAN": {"cell_angstrom": [10.5, 10.5, 30.0], "elements": "O O Si O O O O O O Si Si O Si Si Si O O O Si O O O Si O O O Si Si O O Si O O O Si O Si O O Si O O O O O Si O Si O Si Si O O Si Si Si O O O O O Si O O O O Si Si O O O O Hf Hf O Hf O O Hf O Hf O O Hf Hf O Hf O Hf O O O O O O Hf O O O O O Hf O Hf O O Hf Hf O O Hf O O O O O O O O O Hf O O O O Hf O O Hf Hf Hf O O Hf O Hf Hf O O O O O Hf O O O O O O O O O Ba O La Ba Ba Ba La Ba Ba", "tags": "10000100011111010100010000011110100100011101110110011100100100010010101011121212111122212122221111112211112121212221212212112212111122222222112211111111111111111", "positions_angstrom": [[5.294, 6.567, 11.578], [2.27, 1.735, 8.528], [4.449, 5.534, 6.33], [8.019, 7.15, 5.338], [8.524, 3.012, 6.562], [0.796, 4.23, 10.523], [5.318, 6.712, 5.59], [0.569, 9.319, 8.778], [6.514, 10.289, 7.828], [2.881, 0.762, 9.744], [4.481, 0.448, 13.632], [5.87, 9.173, 9.957], [8.171, 1.599, 11.69], [3.726, 3.539, 13.919], [6.81, 8.898, 8.646], [5.265, 4.304, 10.289], [5.598, 1.404, 5.965], [8.366, 8.994, 9.274], [6.651, 0.181, 6.23], [6.735, 7.722, 7.536], [9.37, 0.597, 7.982], [2.178, 3.834, 14.202], [8.494, 4.187, 7.675], [1.124, 5.967, 8.454], [9.398, 8.479, 7.029], [2.342, 7.92, 7.307], [1.857, 1.486, 6.94], [9.779, 3.695, 10.287], [5.33, 10.371, 12.318], [3.386, 9.784, 14.023], [8.234, 4.302, 12.566], [7.057, 4.287, 8.375], [4.117, 4.454, 12.62], [2.818, 5.676, 6.236], [5.484, 4.293, 8.72], [7.074, 0.93, 10.691], [4.62, 2.615, 6.463], [8.17, 0.663, 5.793], [8.886, 5.684, 7.259], [6.501, 6.827, 12.661], [3.811, 1.915, 13.431], [7.69, 7.852, 12.259], [1.88, 10.378, 6.708], [5.83, 7.55, 13.961], [9.502, 2.193, 10.899], [1.436, 5.714, 10.08], [4.791, 5.529, 7.926], [1.869, 9.558, 14.772], [7.14, 5.377, 13.054], [1.972, 9.331, 7.942], [1.638, 6.504, 6.987], [8.679, 4.648, 11.0], [8.803, 0.514, 12.697], [4.389, 5.256, 11.262], [9.27, 1.555, 6.658], [6.573, 7.714, 5.916], [0.779, 6.808, 11.023], [0.367, 1.914, 6.381], [4.869, 4.063, 5.731], [7.481, 2.83, 12.491], [4.868, 2.918, 8.065], [9.285, 6.987, 6.376], [3.149, 9.836, 8.934], [9.561, 4.183, 13.434], [9.59, 3.572, 8.703], [6.321, 9.27, 5.443], [5.646, 0.131, 10.715], [9.541, 9.507, 8.285], [4.447, 1.057, 10.167], [3.066, 2.214, 6.143], [3.029, 5.608, 10.446], [0.346, 6.641, 5.985], [5.231, 7.193, 19.985], [8.935, 7.09, 20.201], [8.486, 0.318, 18.437], [3.602, 1.209, 23.013], [7.062, 1.152, 20.893], [8.851, 10.3, 22.534], [5.321, 10.476, 20.367], [7.1, 7.895, 24.547], [1.927, 5.272, 20.37], [7.033, 6.51, 20.812], [10.733, 6.443, 20.927], [8.631, 5.901, 17.124], [10.601, 6.456, 23.024], [3.597, 5.082, 24.498], [8.854, 3.792, 24.12], [4.029, 8.897, 20.43], [5.352, 9.043, 24.118], [5.617, 10.719, 18.394], [1.852, 7.572, 22.732], [5.35, 2.327, 22.727], [5.352, 7.574, 22.729], [3.599, 10.332, 24.481], [5.311, 3.096, 17.724], [8.858, 10.575, 20.386], [1.899, 0.643, 10.986], [1.446, 5.169, 18.28], [9.056, 3.889, 16.987], [5.507, 8.042, 18.149], [10.6, 7.894, 24.547], [3.601, 6.455, 23.024], [6.727, 5.726, 16.503], [1.818, 8.999, 20.407], [0.471, 3.684, 20.333], [10.504, 1.138, 20.896], [7.1, 6.459, 23.021], [5.007, 4.868, 16.978], [10.605, 2.642, 24.541], [10.081, 8.906, 20.329], [8.851, 9.046, 24.119], [2.318, 8.629, 16.079], [8.856, 5.051, 22.541], [1.855, 2.326, 22.722], [1.847, 10.298, 22.534], [4.676, 3.773, 15.183], [7.104, 10.338, 24.49], [3.795, 1.238, 20.868], [5.357, 10.299, 22.535], [10.606, 5.084, 24.498], [1.808, 2.0, 20.219], [3.601, 2.639, 24.547], [7.097, 9.112, 20.192], [9.132, 5.402, 19.015], [5.347, 5.048, 22.542], [5.351, 3.791, 24.122], [1.301, 2.316, 18.264], [7.102, 5.085, 24.492], [1.698, 6.908, 17.167], [7.183, 9.278, 18.069], [10.516, 3.81, 18.412], [3.534, 6.399, 20.93], [8.85, 7.575, 22.73], [10.603, 1.207, 23.014], [7.101, 2.645, 24.543], [1.852, 9.042, 24.118], [7.101, 1.209, 23.015], [3.604, 7.892, 24.55], [10.601, 10.336, 24.489], [8.853, 2.326, 22.727], [3.028, 3.638, 20.215], [2.01, 10.558, 19.378], [1.854, 3.791, 24.12], [1.852, 5.047, 22.539], [0.903, 8.736, 13.796], [3.452, 6.206, 16.46], [8.458, 7.653, 18.268], [1.433, 0.524, 15.217], [4.964, 5.587, 18.863], [7.134, 9.128, 16.089], [5.568, 0.403, 14.816], [1.89, 7.677, 18.944], [5.638, 3.572, 20.333], [10.414, 6.51, 16.282], [7.418, 9.478, 13.86], [0.087, 9.157, 11.451], [3.238, 1.21, 17.091], [7.183, 1.983, 16.551], [4.822, 8.16, 15.91], [0.835, 5.965, 13.65], [0.853, 1.977, 13.14]]}, "run_times": ["melt and quench of 2 cells with the learned potential PET-MAD, 64 runs (161 atoms): 2,527 to 5,559 s each on 4 vCPUs (AMD EPYC, Intel Xeon).", "r²SCAN relaxation, 128 runs (161 atoms): 138 to 1,475 s each on 16 vCPUs (AMD EPYC, Intel Xeon).", "HSE06 single point, 4 runs (161 atoms): 414 to 770 s each on 16 vCPUs (AMD EPYC, Intel Xeon)."]}